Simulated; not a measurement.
{"formula": "YAgW2O8", "space_group": "C2/m", "property": "electronic permittivity and Born charges", "method": {"name": "HSE06 perturbation theory, with the ions held, on the structure from r²SCAN", "program": "dft", "known_error": "In our tests of HSE06 on 19 crystals without moments, the electronic permittivity was typically 2% from the measured one, and at worst 35% too low."}, "notes": ["Those differ slightly, which adds to the error of any difference between the runs, and can by itself fail a check.", "The indices and the reflectance, at normal incidence, hold well below the gap and above the vibrations, and the polarisability is by Clausius and Mossotti's relation. A single permittivity is a mean over directions, and the single index and the reflectance follow from the mean electronic permittivity. The principal indices are listed lowest first, and the birefringence is their spread.", "Tensors have x along a and y in the plane of a and b, and a Born tensor is that of the atom at its site's listed position, with a row for each direction of the field. An element's sites are numbered in the structure's order.", "The structure's stability wasn't tested in HSE06.", "The values leave out spin–orbit coupling.", "The remaining notes are on the crystal's structure and ground state.", "r²SCAN puts Cu's and Ag's filled d levels too high, so such a compound's gap is typically 0.8 to 1.5 eV too narrow, and can close."], "caution": "Some of these results are doubtful; see the notes after them.", "values": {"electronic_permittivity": 4.17, "refractive_index": 2.04, "principal_refractive_indices": [2.007, 2.016, 2.103], "birefringence": 0.096, "reflectance_below_the_gap": 0.117, "electronic_polarisability_Å3_per_formula_unit": 18.7, "electronic_permittivity_tensor": [[4.08, 0, 0.07], [0, 4.03, 0], [0.07, 0, 4.41]], "born_charges_e": [{"site": "Ag", "mean": 1.45, "tensor": [[1.53, 0, 0.2], [0, 1.25, 0], [0.15, 0, 1.58]]}, {"site": "Y", "mean": 4.76, "tensor": [[5.18, 0, -0.24], [0, 4.74, 0], [0.19, 0, 4.36]]}, {"site": "W1", "mean": 5.62, "tensor": [[4.9, 0, 0.14], [0, 5.17, 0], [-0.05, 0, 6.79]]}, {"site": "W2", "mean": 5.51, "tensor": [[5.0, 0, 0.18], [0, 5.55, 0], [0.1, 0, 5.99]]}, {"site": "O1", "mean": -2.3, "tensor": [[-3.15, 0, -0.81], [0, -1.7, 0], [-1.44, 0, -2.05]]}, {"site": "O2", "mean": -2.27, "tensor": [[-1.65, 0, -0.41], [0, -2.09, 0], [-0.2, 0, -3.07]]}, {"site": "O3", "mean": -2.02, "tensor": [[-1.97, 0.97, 1.04], [1.13, -1.92, -0.8], [1.12, -0.88, -2.17]]}, {"site": "O4", "mean": -1.92, "tensor": [[-1.61, -1.19, 0.34], [-1.01, -2.69, 0.46], [0.54, 0.71, -1.45]]}, {"site": "O5", "mean": -2.45, "tensor": [[-2.32, 0.23, -0.91], [0.41, -1.85, -0.67], [-1.04, -0.64, -3.19]]}]}, "structure": {"cell": {"a": 9.884, "b": 10.733, "c": 7.217, "beta": 127.24}, "sites": [["Ag", "4i", 0.1841, 0, 0.5166], ["Y", "4g", 0, 0.1941, 0], ["W", "4h", 0, 0.3334, 0.5], ["W", "4i", 0.2933, 0, 0.0301], ["O", "4i", 0.0596, 0, 0.8672], ["O", "4i", 0.4782, 0, 0.662], ["O", "8j", 0.0485, 0.2337, 0.3524], ["O", "8j", 0.1713, 0.3705, 0.0891], ["O", "8j", 0.2254, 0.3754, 0.7538]], "relaxed_in": "r²SCAN", "starting_structure": "a calculated one from the Materials Cloud three-dimensional crystals database, as copied in the data set Massive Atomic Diversity"}, "ground_state": {"method": "r²SCAN", "program": "dft", "energy_above_hull_meV_per_atom": 0, "magnetic_order": "none"}, "notes_on_the_results": {"notes": ["The field's k-mesh was a little too coarse. So HSE06's response is corrected by two thirds of the change that r²SCAN shows from that mesh to a converged one, since HSE06's electronic permittivity changed by about that share in our tests. Uncorrected, the mean electronic permittivity is 4.11.", "The remaining notes are on the crystal's structure and ground state.", "Learned potentials relaxed some other structures of this formula and put them higher, and DFT didn't calculate them, so one may still be lower."]}, "run_times": {"this_property": ["HSE06 single point (24 atoms, 2×2×2 k-mesh): 14 s on 16 vCPUs (AMD EPYC).", "HSE06 DFPT permittivity and Born charges with their ground state (24 atoms, 2×2×2 k-mesh): 8.9 min on 16 vCPUs (AMD EPYC).", "r²SCAN DFPT permittivity and Born charges with their ground state (24 atoms, 2×2×2 k-mesh): 73 s on 16 vCPUs (AMD EPYC).", "r²SCAN DFPT permittivity and Born charges with their ground state (24 atoms, 36 k-points, further k-points of its own for the field's response): 31 s on 16 vCPUs (AMD EPYC).", "Together these used 2.9 vCPU-hours."]}}